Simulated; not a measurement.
{"formula": "CuAuGa", "space_group": "I4mm", "property": "optical response and colour of a metal", "method": {"name": "r²SCAN", "program": "dft", "known_error": "In our tests on 21 metals, its reflectance near 633 nm missed the measured one by 4 percentage points in the median, but by 19 to 28 in copper, TiN and AuAl₂, and in an earlier test by 38 in VN."}, "notes": ["The spectrum is that of independent particles, without local fields or spin–orbit coupling. The free electrons' damping isn't calculated, but taken as 0.1 eV. The transitions between bands are smeared by 0.1 eV, and their lifetimes, which would smooth peaks and dips, are left out.", "A reflectance is a flat surface's at normal incidence, and the colour is that of its mirror reflection in daylight. They and ε are means over polarisations. The film is free-standing and has that mean ε, and the sunlight is AM1.5G. The sphere is far smaller than the wavelength, and a value for a range is a mean over photon energy.", "r²SCAN puts the filled d bands of Cu and Au too high, so any transitions from them begin too low, in a true metal by some tenths of an eV.", "The lowest plasmon is taken as the first energy at which ε₁ rises through zero with an ε₂ under 2, or under 5 if that zero is sharp. The strongest peak of energy loss can lie far higher. Over 8 eV ε₁ often grazes zero, so the plasmon can be many eV wide, and another zero could have counted. Its energy hasn't been tested against measurement."], "structure": {"cell": {"a": 3.332, "c": 8.079}, "sites": [["Cu", "2a", 0, 0, 0], ["Au", "2a", 0, 0, 0.3326], ["Ga", "2a", 0, 0, 0.6596]], "relaxed_in": "r²SCAN", "starting_structure": "a calculated one from the Alexandria database"}, "values": {"unscreened_plasma_energy_of_free_electrons_eV": 8.04, "least_unscreened_plasma_energy_over_polarisations_eV": 7.71, "polarisation_of_plasmon_and_onset": "none, as they are those of the mean ε", "lowest_plasmon_eV": 11.65, "interband_onset_eV": null, "reflectance_percent": {"450 nm": 54, "550 nm": 65, "633 nm": 80, "650 nm": 81}, "permittivity_at_633_nm": {"ε1": -18, "ε2": 10}, "interband_ε2": {"0.5 eV": 26, "0.75 eV": 32, "1 eV": 58, "1.25 eV": 31, "1.5 eV": 20, "2 eV": 8.6, "3 eV": 12, "5 eV": 5.0}, "plasmonic_quality_−ε1/ε2_at_633_nm": 1.8, "colour_CIELAB": {"L*": 86, "a*": 7, "b*": 12, "C*": 14}, "sunlight_absorbed_by_an_opaque_piece_percent": 25, "daylight_through_a_10_nm_film_percent": 38, "width_of_hyperbolic_range_eV": 0.0, "absorption_of_a_small_sphere_in_water_um2_per_um3": {"400 to 700 nm": 19, "700 to 1350 nm": 2.3}, "mean_interband_ε2_from_800_to_2500_nm": 36}, "ground_state": {"method": "r²SCAN", "program": "dft", "energy_above_hull_meV_per_atom": 63, "magnetic_order": "none"}, "notes_on_the_results": {"notes": ["The free electrons' plasma energy is 8.04 eV (8.2 across c and 7.7 along c). With the transitions between bands, the lowest plasmon lies at 11.65 eV, where the mean ε₁ rises through zero and ε₂, with the free electrons' part, is 1.7.", "Up to 8 eV, the mean ε₂ of the transitions between bands has local peaks of 61 at 1.0 eV and 12 at 3.0 eV. It is already over 1 at 0.3 eV, the lowest energy that is looked at, so no onset is given. A clear window, in which it stays under 1 just above the plasmon, is looked for only where the plasmon lies under 5 eV.", "At 633 nm, by axis, ε is −22 + 11i across c and −11 + 7.9i along c. Depending on the polarisation, it reflects 84% across c and 73% along c, a contrast of 11 points.", "The absorption of a small sphere of it in water has no strong, clear peak between 0.5 and 5 eV, but rises to 103 μm² per μm³ by 5 eV. The sphere's plasmon needs ε₁ near −3.5 and a small ε₂.", "From 2.32 eV to 3.03 eV, ε₁ is negative for one polarisation and positive for another. But to count as hyperbolic it has to be larger in size than ε₂ in both, and no such range is 0.05 eV wide. Within that stretch it comes nearest at 2.48 eV, where ε is −7.8 + 8.8i across c and 3.0 + 11i along c."]}, "run_times": {"this_property": ["r²SCAN single point with independent-particle optics (3 atoms, 1,600 k-points, 800-point k-mesh for the optics, 42 bands, k·p interpolation between the k-points): 32 s on 4 vCPUs (AMD EPYC)."]}}